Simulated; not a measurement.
{"formula": "NiSe2", "space_group": "Pa-3", "property": "altermagnetism and spin splitting", "method": {"name": "r²SCAN", "program": "dft", "known_error": "Its classing of a given order agreed with a second analysis for all 137 antiferromagnets in our tests, so it is as sure as the calculated order and structure."}, "notes": ["These values belong to the calculated collinear order, which may well not be the real one, and another order would have others.", "The remaining notes are on the crystal's structure and ground state.", "r²SCAN's large moments can open a gap in a chalcogenide or pnictide of Fe, Co or Ni that is really a metal, as FeSe is, though a real gap may also be over twice as wide.", "r²SCAN can choose the wrong magnetic order, or give one to a crystal that really has none."], "caution": "The crystal's structure or ground state is in some doubt; see the notes after the results.", "structure": {"cell": {"a": 6.034}, "sites": [["Ni", "4a", 0, 0, 0], ["Se", "8c", 0.3861, 0.3861, 0.3861]], "relaxed_in": "r²SCAN", "starting_structure": "a measured one from the Crystallography Open Database"}, "values": {"is_altermagnet": false, "largest_spin_moment_within_a_sphere_μB": 1.22, "best_other_order_less_best_altermagnet_meV_per_magnetic_atom": -1.9}, "ground_state": {"method": "r²SCAN", "program": "dft", "energy_above_hull_meV_per_atom": 0, "magnetic_order": "antiferromagnetic"}, "notes_on_the_results": {"notes": ["In the calculated order, spins are opposed in 2/3 of the Ni–Ni pairs at 4.27 Å and in 1/3 at 6.03 Å. The real crystal's pattern can be another.", "It isn't an altermagnet, since a translation takes one spin's atoms to the other's, which makes the two spins' bands the same at every k-point. Of the orders that were searched, the best altermagnet lies 1.9 meV per Ni higher. The two oppose about the same shares of the near pairs of spins, so a list of orders by those shares may show them as one.", "The remaining notes are on the crystal's structure and ground state.", "In its magnetic order, a distortion strains the crystal by up to 0.2% and shifts atoms by up to 0.02 Å, which is averaged out in the structure that is given."]}}